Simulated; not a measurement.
{"formula": "RhCu3Al6", "space_group": "Pnnm", "property": "electric field gradients and quadrupole couplings", "method": {"name": "r²SCAN", "program": "dft", "known_error": "In our tests on 74 crystals, 83 quadrupole couplings of various elements lay typically 10% from the measured ones, and within 25% four times in five, though small ones can be far off."}, "notes": ["The gradients are for atoms at rest. Vzz is the tensor's principal value of largest size. A coupling is the size of eQVzz/h, for the isotope's tabulated quadrupole moment Q (Stone, IAEA, INDC(NDS)-0833, 2021). A site's number counts its element's sites in the structure's order."], "caution": "Some of these results are doubtful; see the notes after them.", "values": {"sites": {"Rh": {"Vzz_1e21_V_per_m2": 2.23, "asymmetry": 0.08}, "Cu1": {"Vzz_1e21_V_per_m2": 0.41, "asymmetry": 0.44, "Vzz_axis": "at 17° to its shortest bond (to Al)", "isotope": "63Cu", "quadrupole_coupling_size_MHz": 2.19, "highest_NQR_line_MHz": 1.13}, "Cu2": {"Vzz_1e21_V_per_m2": -2.02, "asymmetry": 0.9, "Vzz_axis": "towards a neighbouring Rh", "isotope": "63Cu", "quadrupole_coupling_size_MHz": 10.8, "highest_NQR_line_MHz": 6.07}, "Al1": {"Vzz_1e21_V_per_m2": -2.37, "asymmetry": 0.0, "isotope": "27Al", "quadrupole_coupling_size_MHz": 8.4, "highest_NQR_line_MHz": 2.52}, "Al2": {"Vzz_1e21_V_per_m2": -2.64, "asymmetry": 0.35, "isotope": "27Al", "quadrupole_coupling_size_MHz": 9.38, "highest_NQR_line_MHz": 2.75}, "Al3": {"Vzz_1e21_V_per_m2": 3.67, "asymmetry": 0.64, "isotope": "27Al", "quadrupole_coupling_size_MHz": 13.0, "highest_NQR_line_MHz": 3.65}}}, "structure": {"cell": {"a": 7.13, "b": 9.968, "c": 4.128}, "sites": [["Rh", "2a", 0, 0, 0], ["Cu", "2c", 0, 0.5, 0], ["Cu", "4g", 0.3357, 0.1402, 0], ["Al", "4g", 0.0021, 0.2526, 0], ["Al", "4g", 0.3177, 0.8877, 0], ["Al", "4g", 0.3441, 0.585, 0]], "relaxed_in": "r²SCAN", "starting_structure": "a calculated one from the Alexandria database"}, "ground_state": {"method": "r²SCAN", "program": "dft", "energy_above_hull_meV_per_atom": 83, "magnetic_order": "none"}, "notes_on_the_results": {"notes": ["At Cu1, a coarser mesh of k-points changes the gradient by 6%.", "By Löwdin's projections, Cu1's d orbitals hold 9.71 electrons, and dxy + dx²−y² − (dxz + dyz)/2 − dz² is +0.02, with z along the axis of Vzz; Cu2's d orbitals hold 9.72 electrons, and dxy + dx²−y² − (dxz + dyz)/2 − dz² is +0.01, with z along the axis of Vzz. These counts move charge from anions to cations, so they compare only between sites with like neighbours, and to about 0.03 electron. A positive imbalance makes Vzz more positive, but uneven p orbitals, which aren't counted, often outweigh it.", "At Rh, Al1, Al2 and Al3, a coarser mesh of k-points may change the gradient by up to a quarter, or by 0.04 × 10²¹ V/m² where it is small.", "Where the asymmetry is near 1, Vzz's sign and axis say little.", "The remaining notes are on the crystal's structure and ground state.", "The crystal lies 83 meV per atom above another structure of this formula, one built by analogy with a form of CoCu₃Al₆, in space group P3m1."]}, "run_times": {"this_property": ["r²SCAN single point with electric field gradients, 2 runs (20 atoms): 26 s (630 k-points) and 28 s (320 k-points) on 16 vCPUs (Intel Xeon).", "r²SCAN single point (20 atoms, 320 k-points): 24 s on 16 vCPUs (Intel Xeon).", "Together these used 21 vCPU-minutes."]}}